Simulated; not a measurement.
{"formula": "C4H10N16O8", "space_group": "P-1", "property": "spin–orbit splittings at the band edges", "method": {"name": "r²SCAN with spin–orbit coupling", "program": "dft", "known_error": "In our tests on 11 semiconductors with no atom heavier than tellurium, r²SCAN's split-off energies were typically 5% under the measured ones (in Carrier and Wei, arXiv:cond-mat/0403409), while its gaps are usually too narrow, and its spin splittings have had only one test against measurement (Sakano et al., arXiv:1205.3005)."}, "notes": ["The bands, and so the gap, were made self-consistent with spin–orbit coupling, with no atom moved.", "The crystal has an inversion, which with time reversal keeps every level twofold, so no band's spins are split.", "Coordinates of k are in the reciprocal axes of the conventional cell.", "The remaining notes are on the crystal's structure and ground state.", "In a crystal of molecules, the gap in r²SCAN+rVV10 was typically 35 to 45% narrower than by G₀W₀ in our tests."], "values": {"r²SCAN_gap_without_the_coupling_eV": 2.3, "r²SCAN_gap_with_the_coupling_eV": 2.3, "valence_top_at": "zone-boundary point k = (0.5, 0, 0)", "conduction_bottom_at": "zone-boundary point k = (0.5, 0, 0)", "valence_spin_splitting_meV": 0, "valence_spin_splitting_coefficient_α_eV_Å": 0, "conduction_spin_splitting_meV": 0, "conduction_spin_splitting_coefficient_α_eV_Å": 0}, "structure": {"cell": {"a": 6.423, "b": 7.584, "c": 8.376, "alpha": 97.59, "beta": 106.58, "gamma": 111.45}, "sites": [["C", "2i", 0.0277, 0.0429, 0.0892], ["C", "2i", 0.231, 0.1723, 0.3667], ["H", "2i", 0.0616, 0.7885, 0.5936], ["H", "2i", 0.3992, 0.9235, 0.1595], ["H", "2i", 0.4073, 0.3309, 0.618], ["H", "2i", 0.439, 0.7693, 0.4745], ["H", "2i", 0.4758, 0.8466, 0.8524], ["O", "2i", 0.1068, 0.748, 0.3839], ["O", "2i", 0.2388, 0.5021, 0.6972], ["O", "2i", 0.2769, 0.473, 0.1675], ["O", "2i", 0.4153, 0.669, 0.0202], ["N", "2i", 0.0123, 0.169, 0.3235], ["N", "2i", 0.0809, 0.3698, 0.8918], ["N", "2i", 0.0789, 0.3841, 0.7325], ["N", "2i", 0.1163, 0.9119, 0.8491], ["N", "2i", 0.2442, 0.0905, 0.2184], ["N", "2i", 0.2713, 0.5136, 0.0292], ["N", "2i", 0.4027, 0.2346, 0.5196], ["N", "2i", 0.4482, 0.0668, 0.2172]], "relaxed_in": "r²SCAN+rVV10", "starting_structure": "a measured one from the Crystallography Open Database"}, "ground_state": {"method": "r²SCAN+rVV10", "program": "dft", "energy_above_hull_meV_per_atom": 557, "magnetic_order": "none"}, "notes_on_the_results": {"notes": ["Without the coupling, neither edge is a threefold level that lies clear of the other bands, so no split-off energy is given."]}, "run_times": {"this_property": ["r²SCAN single point, 2 runs (38 atoms): 6 s (36 k-points) and 16 s (120 k-points) on 16 vCPUs (AMD EPYC).", "r²SCAN single point with band energies, 2 runs (38 atoms, 36 k-points): 9 s (bands at 24 k-points) and 12 s (bands at 128 k-points) on 16 vCPUs (AMD EPYC).", "r²SCAN+SOC single point with band energies (38 atoms, 36 k-points, with a search for the band edges over many further k-points): 22 s on 16 vCPUs (AMD EPYC).", "Together these used 17 vCPU-minutes."]}}